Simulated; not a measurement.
{"title": "Electromigration: the electrons' wind on dissolved Zr as it jumps into a vacancy of Al", "method": "Plane-wave PAW DFT, at 570 eV with a Fermi–Dirac smearing of 0.1 eV and no spin–orbit coupling, in a cell of 64 sites at the cold lattice. r²SCAN relaxed this named jump's ends, from shaken starts, and its path, by a nudged elastic band of five images, and searched its start and top for lower electronic states. Other routes through the crystal weren't searched here. On a spline through that band, and with no further relaxation, 11 images (half of them by symmetry) gave self-consistent Hamiltonians on 5×5×5 k-points, which the program projected on s, p and d orbitals on 2×2×2. The highest energy is that of a parabola through the top three. The wind is from our own script, and not from that program. It sets each Hamiltonian into the infinite crystal, solves for the scattered waves at the Fermi level (broadened by 0.06 eV) to all orders, fills them as a current would with one relaxation time for all, and sums their work on the atom and its yielding neighbours. Between images it interpolates the Hamiltonians by a cubic, and takes more points of that wherever the force peaks. PBEsol, RPBE and LAK take the same path, scaled to each one's own volume of the crystal, and start from the same spin state. This is a jump in the bulk, whereas atoms in a thin line mostly move along its boundaries and faces. LAK's energies aren't given.", "our tests": "From cells of 64 sites to ones of 108 or 125, r²SCAN's K changed by 1 to 11% for the own atoms of Al, Cu and Mo, by 9 µΩ·cm (over half of a value near zero) for Rh's, and by 40% for Ni in NiAl. From about 100 sites to twice as many, it changed by 7% for that jump and by 4% for one of Al in CuAl2. Twice as many images changed it by 2% or less for Mn in Cu and Nb in Al3Nb, by 3 and 12 µΩ·cm (17% and nearly all, of values near zero) for Ir in IrAl and Rh in RhSi, and by 6 to 48% for Co in Cu, Rh, Ir, W and Co2Si, whose electronic state seems to switch on the way. A band of 11 images changed it by at most 5% in five crooked jumps, and twice the broadening raised Mo's by 11%. On unrelaxed jumps in PBEsol, a rough second route through the program's own linear response gave the force at the top within about 15% in Cu and Al and 35% in Mo. The single relaxation time is untested, and matters most where electrons and holes nearly cancel.", "lab check": "This method missed its lab check. Against 14 firmly measured effective charges times resistivities, nearly all in noble or simple metals, the main method had the wrong sign in 1 (sodium, whose cold cell distorted), and erred by a factor of 1.7 on average, with a wrong sign counted as tenfold. Against 14 less certain ones it had the wrong sign in 4, and the factor was 3.3. In transition metals its sign was wrong in 3 of 4. Most measurements include the direct force, and laboratories differ severalfold. We found none for Ru, Mo, Rh, Ir, W or a compound.", "host": {"formula": "Al", "structure": "fcc", "space group": "Fm-3m (225)", "a, b and c in r²SCAN, Å": [3.995, 3.995, 3.995]}, "jump": {"sites": "from the Al site to another", "length, Å": 2.83, "in units of a, b and c": [0.0, 0.5, 0.5]}, "result": {"about": "K is the current's work over the whole jump, divided by the jump's length, the charge e and the current density. It's negative where the atom is pushed along the electrons' flow, towards the anode, and K over the metal's resistivity is the wind's part of this jump's effective charge Z*. The field's direct force isn't in it. An element's measured Z* combines all the jumps that carry it through the crystal, and a solute's also has the flow of vacancies around it.", "the wind's coefficient K, in µΩ·cm, for a current along the jump": {"r²SCAN": -709, "PBEsol": -732, "RPBE": -708, "LAK": -703}, "K with the Fermi level 0.05 eV lower and higher, in r²SCAN": [-696, -723], "direction": "As calculated, with the current along the jump, the wind pushes it along the electrons' flow in each method, and their range is 4% of their mean.", "the size of its mean force at 10 MA/cm², in r²SCAN, eV/µm": 0.71, "the highest energy over the start, with no current, eV": {"r²SCAN": 1.03, "PBEsol": 0.97, "RPBE": 0.93}, "rates": {"about": "The common logarithm of (kT/h) exp(−E/kT), per second, for this jump once the vacancy is there, with the highest energy as E. The prefactor is assumed, so it may be a power of ten or two off. In our tests, larger cells changed such barriers by up to 7%, or by up to about 2.5 powers of ten at 105 °C.", "105 °C": {"r²SCAN": -0.8, "PBEsol": -0.0, "RPBE": 0.5}, "400 °C": {"r²SCAN": 5.4, "PBEsol": 5.9, "RPBE": 6.2}}}, "along the path, in r²SCAN": {"the atom's progress along the jump at each image, Å": [0.11, 0.3, 0.53, 0.81, 1.11, 1.41, 1.71, 2.01, 2.3, 2.53, 2.71], "energy at each image, eV": [0.0, 0.06, 0.27, 0.62, 0.92, 1.03, 0.92, 0.62, 0.27, 0.06, 0.0], "K in each stretch between images, µΩ·cm": [-906, -846, -773, -715, -676, -677, -715, -773, -846, -910], "its nearest atoms in r²SCAN, Å": {"at the start": ["3 Al at 2.84", "2 Al at 2.85", "1 Al at 2.86", "1 Al at 2.88", "3 Al at 2.89", "1 Al at 2.93"], "at the top": ["2 Al at 2.72", "2 Al at 2.73", "4 Al at 3.06"]}, "the whole defect's resistivity, µΩ·cm per at.%": {"by our script, with Ziman's formula, along the jump": {"at the start": 7.42, "at the middle image": 4.87}, "at the start, as a mean over directions": {"by that formula": 7.59, "by the program's own solver, in r²SCAN": 7.47}}}, "series": ["The electrons' wind on dissolved Zr in conductors for wiring", "The electrons' wind on atoms that jump 2.83 Å into a vacancy of Al"], "structures, in r²SCAN": {"crystal": {"primitive vectors, Å": [[0.0, 1.9977, 1.9977], [1.9977, 0.0, 1.9977], [1.9977, 1.9977, 0.0]], "atoms, Å": ["Al 0 0 0"], "supercell, in primitive vectors": [[4, 0, 0], [0, 4, 0], [0, 0, 4]]}, "the jump's two sites, Å": [[0.0, 0.0, 0.0], [0.0, 1.9977, 1.9977]], "the atom and its nearest at the start, from its first site": ["Zr 0.004 0.08 0.077", "Al 2.07 2.034 0.026", "Al -2.068 2.028 0.029", "Al 2.068 0.029 2.033", "Al -2.069 0.026 2.03", "Al 0.005 2.02 -2.017", "Al -0.004 -2.015 2.019", "Al 2.006 0.013 -1.999", "Al 2.006 -1.996 0.012", "Al -2.008 -1.995 0.013", "Al -2.008 0.012 -1.999", "Al 0.002 -1.995 -1.995", "Al 0.003 3.887 0.06", "Al -0.005 0.059 3.886", "Al 4.038 -0.008 -0.005", "Al -4.038 -0.004 -0.003", "Al -0.002 -4.008 0", "Al 0.001 0.001 -4.012"], "the atom and its nearest at the top, from its first site": ["Zr 0 0.999 0.999", "Al 2.272 2.063 -0.064", "Al -2.272 -0.065 2.062", "Al 2.273 -0.066 2.062", "Al -2.273 2.063 -0.064", "Al -0.001 1.985 -1.899", "Al 0 0.013 3.897", "Al -0.002 -1.901 1.989", "Al 0.002 3.898 0.009", "Al -1.928 1.975 3.888", "Al 1.928 0.022 -1.89", "Al 1.931 -1.894 0.022", "Al -1.931 3.891 1.975", "Al -1.935 -1.896 0.022", "Al 1.935 3.894 1.976", "Al -1.941 0.019 -1.897", "Al 1.941 1.979 3.894", "Al 0.001 3.986 3.983", "Al -0.001 -1.988 -1.985"]}, "run_times": ["r²SCAN relaxation of the perfect crystal (1 atoms): 3 s on 8 vCPUs (AMD EPYC).", "r²SCAN relaxations and nudged elastic band in the DFT code (63 atoms): 744 s on 16 vCPUs (Intel Xeon Platinum 8488C).", "r²SCAN single points along a jump, with their models in local orbitals, in the DFT code (63 atoms): 689 s on 16 vCPUs (Intel Xeon 6975P-C).", "PBEsol stresses of the perfect crystal, for its volume, in the DFT code (1 atoms): 5 s on 8 vCPUs (AMD EPYC).", "PBEsol single points along a jump, with their models in local orbitals, in the DFT code (63 atoms): 614 s on 16 vCPUs (Intel Xeon 6975P-C).", "RPBE stresses of the perfect crystal, for its volume, in the DFT code (1 atoms): 6 s on 8 vCPUs (AMD EPYC).", "RPBE single points along a jump, with their models in local orbitals, in the DFT code (63 atoms): 621 s on 16 vCPUs (Intel Xeon 6975P-C).", "LAK stresses of the perfect crystal, for its volume, in the DFT code (1 atoms): 6 s on 8 vCPUs (AMD EPYC).", "LAK single points along a jump, with their models in local orbitals, in the DFT code (63 atoms): 969 s on 16 vCPUs (AMD EPYC 9755).", "r²SCAN residual resistivity in the DFT code (63 atoms): 73 s on 16 vCPUs (Intel Xeon 6975P-C)."]}